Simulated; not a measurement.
{"formula": "Ta2Se", "space_group": "P4/nmm", "property": "thermal expansion", "method": {"name": "the quasi-harmonic approximation to first order (Grüneisen's relation), by finite displacements in r²SCAN+rVV10", "program": "The DFT code for the forces and stresses, with our own scripts for the phonons and their sums", "known_error": "In our test of r²SCAN+rVV10 on four simple layered crystals, none of them a halide, a metal or a magnet, the mean coefficient was up to 15% from the measured one, and an axis's up to a third."}, "notes": ["The phonons are frozen waves at the 12 distinct wavevectors of a superlattice 13.5 Å across, in supercells of up to 24 atoms, with the crystal pulled and pushed by up to 0.8%. The modes that bend and part the layers lie in a small part of the zone, so our own scripts interpolate the force constants to a dense mesh, leaving out the long-range field of any polar mode.", "The modes and the stiffness are kept as at 0 K, so above 300 K a real crystal's coefficient usually rises further than these do.", "The full quasi-harmonic approximation, which lets the crystal soften as it swells, is no surer than the first order. Here the full approximation takes each frequency as a straight line in the strain. In our test on seven cubic crystals, a fifth to a third of its rise over the first-order value came from that simplification.", "The listed modes are at the volume of 0 K, and their Grüneisen parameters are for pressure from all sides. A single mode's is less sure than a group's, above all at a low frequency.", "In a metal the axes are much less sure than their mean.", "Left out are defects, melting and other changes of phase, and any anharmonicity beyond the modes' shift with strain.", "A mean coefficient is over the directions, and at one temperature unless a range is named. The bulk moduli are Reuss's bound. Those at 0 and 300 K are the static lattice's at those temperatures' volumes, so they have only the softening that comes from swelling. The modes are grouped by frequency, and their Grüneisen parameters are weighted by heat capacity. Those, the thermal pressures and any compliances are at the volume of 0 K with zero-point motion, and the mean coefficient is the thermal pressure over three times the modulus there.", "Wavevectors q are in the reciprocal axes of the conventional cell.", "The values leave out spin–orbit coupling."], "caution": "Some of these results are doubtful; see the notes after them.", "structure": {"origin_choice": 2, "cell": {"a": 3.367, "c": 9.983}, "sites": [["Ta", "2c", 0.25, 0.25, 0.0763], ["Ta", "2c", 0.25, 0.25, 0.7605], ["Se", "2c", 0.25, 0.25, 0.3606]], "relaxed_in": "r²SCAN+rVV10", "starting_structure": "a measured one from the Crystallography Open Database"}, "values": {"mean_linear_expansion_at_300_K_1e-6_per_K": 10.8, "expansion_by_axis_at_300_K_1e-6_per_K": {"a": 7.4, "b": 7.4, "c": 17.4}, "thermal_pressure_by_axis_at_300_K_MPa_per_K": {"a": 3.3, "b": 3.3, "c": 1.6}, "compliances_at_0_K_per_TPa": null, "mean_linear_expansion_by_temperature_1e-6_per_K": {"100 K": 7.8, "200 K": 10.1, "300 K": 10.8, "400 K": 11.1, "500 K": 11.3, "700 K": 11.6, "1000 K": null, "1300 K": null}, "mean_linear_expansion_from_300_to_1000_K_1e-6_per_K": null, "fully_quasi_harmonic_expansion_at_300_K_1e-6_per_K": 11.9, "electrons_part_of_expansion_1e-6_per_K": 0.4, "mean_gruneisen_parameter_at_300_K": 0.93, "mean_frequency_by_third_of_the_modes_cm-1": {"lowest": 91, "middle": 149, "highest": 193}, "gruneisen_parameter_by_third_of_the_modes": {"lowest": 1.0, "middle": 0.8, "highest": 0.9}, "part_of_mean_expansion_by_third_of_the_modes_1e-6_per_K": {"lowest": 4.0, "middle": 2.9, "highest": 3.5}, "thermal_pressure_at_300_K_MPa_per_K": 2.0, "zero_point_swelling_percent_of_volume": 0.32, "volume_at_300_K_Å3_per_atom": 19.05, "density_at_300_K_g_per_cm3": 12.81, "static_bulk_modulus_GPa": 64, "bulk_modulus_at_0_K_GPa": null, "bulk_modulus_at_300_K_GPa": null, "heat_capacity_at_constant_pressure_at_300_K_J_per_K_mol_atoms": 24.5, "specific_heat_at_300_K_J_per_g_K": 0.167, "electrons_part_of_heat_capacity_J_per_K_mol_atoms": 0.4, "calculated_wavevectors": [{"at": "Γ", "modes_as_cm-1_and_gruneisen_parameter": [[44, 3.9], [44, 3.9], [82, 1.1], [82, 1.1], [99, 0.6], [162, 0.6], [162, 0.6], [163, 1.4], [163, 1.4], [173, 0.29], [180, 1.48], [180, 1.48], [189, 0.18], [192, 0.86], [217, 0.95]]}, {"at": "Z", "modes_as_cm-1_and_gruneisen_parameter": [[17, 10.0], [17, 10.0], [26, 7.9], [37, 1.1], [37, 1.1], [83, 1.3], [83, 1.3], [97, 0.4], [163, 0.5], [163, 0.5], [166, 1.7], [166, 1.7], [171, 0.05], [176, 1.23], [176, 1.23], [185, 0.41], [203, 1.27], [210, 0.41]]}, {"at": "q = (1/4, 0, 0)", "modes_as_cm-1_and_gruneisen_parameter": [[43, 2.0], [68, 1.0], [73, 0.9], [86, 1.4], [87, 0.6], [97, 0.7], [107, 0.8], [131, 0.4], [139, 0.3], [148, 0.5], [162, 1.2], [165, 1.4], [173, 0.89], [178, 1.33], [192, 0.83], [192, 1.14], [195, 0.49], [214, 0.91]]}, {"at": "q = (1/4, 0, 1/2)", "modes_as_cm-1_and_gruneisen_parameter": [[46, 2.3], [69, 1.2], [71, 0.7], [84, 1.1], [89, 1.1], [98, 0.5], [107, 0.8], [132, 0.6], [139, 0.3], [148, 0.5], [163, 1.1], [163, 1.4], [171, 0.65], [174, 1.11], [189, 0.42], [192, 1.24], [206, 1.35], [211, 0.53]]}, {"at": "X", "modes_as_cm-1_and_gruneisen_parameter": [[88, 1.0], [88, 1.0], [111, 1.0], [111, 1.0], [119, 0.6], [119, 0.6], [134, 0.5], [134, 0.5], [135, 1.7], [135, 1.7], [142, 1.0], [142, 1.0], [187, 0.57], [187, 0.57], [191, 1.12], [191, 1.12], [209, 0.95], [209, 0.95]]}, {"at": "R", "modes_as_cm-1_and_gruneisen_parameter": [[86, 0.4], [86, 0.4], [110, 1.0], [110, 1.0], [119, 0.7], [119, 0.7], [134, 1.4], [134, 1.4], [135, 0.6], [135, 0.6], [141, 1.0], [141, 1.0], [184, 0.7], [184, 0.7], [195, 1.01], [195, 1.01], [208, 0.94], [208, 0.94]]}, {"at": "q = (1/4, 1/4, 0)", "modes_as_cm-1_and_gruneisen_parameter": [[65, 1.7], [69, 0.5], [84, 1.6], [85, 0.7], [120, 0.8], [122, 0.4], [122, 1.1], [133, 0.3], [155, 0.4], [170, 1.62], [170, 0.28], [171, 0.61], [172, 1.04], [175, 1.31], [187, 1.19], [193, 1.43], [199, 0.63], [207, 0.83]]}, {"at": "q = (1/4, 1/4, 1/2)", "modes_as_cm-1_and_gruneisen_parameter": [[66, 1.4], [73, 1.3], [80, 0.6], [86, 1.2], [120, 0.5], [121, 0.9], [122, 0.5], [133, 0.5], [155, 0.4], [168, 1.4], [168, 0.5], [170, 0.54], [174, 1.51], [175, 0.82], [188, 1.45], [191, 1.17], [202, 0.95], [204, 0.54]]}, {"at": "q = (1/2, 1/4, 0)", "modes_as_cm-1_and_gruneisen_parameter": [[105, 0.9], [105, 0.9], [114, 0.4], [114, 0.4], [120, 0.7], [120, 0.7], [137, 0.6], [137, 0.6], [144, 0.7], [144, 0.7], [172, 1.06], [172, 1.06], [187, 0.84], [187, 0.84], [193, 1.19], [193, 1.19], [206, 0.88], [206, 0.88]]}, {"at": "q = (1/2, 1/4, 1/2)", "modes_as_cm-1_and_gruneisen_parameter": [[107, 1.2], [107, 1.2], [112, 0.1], [112, 0.1], [120, 0.7], [120, 0.7], [138, 0.7], [138, 0.7], [143, 0.6], [143, 0.6], [171, 0.95], [171, 0.95], [188, 0.92], [188, 0.92], [195, 1.4], [195, 1.4], [204, 0.73], [204, 0.73]]}, {"at": "M", "modes_as_cm-1_and_gruneisen_parameter": [[113, 0.2], [113, 0.2], [119, 0.8], [119, 0.8], [136, 0.6], [136, 0.6], [140, 0.9], [140, 0.9], [149, 0.2], [149, 0.2], [181, 0.59], [181, 0.59], [187, 0.61], [187, 0.61], [200, 1.2], [200, 1.2], [203, 1.66], [203, 1.66]]}, {"at": "A", "modes_as_cm-1_and_gruneisen_parameter": [[115, 0.7], [115, 0.7], [116, 0.3], [116, 0.3], [137, 0.6], [137, 0.6], [139, 1.1], [139, 1.1], [149, 0.3], [149, 0.3], [180, 0.54], [180, 0.54], [187, 0.63], [187, 0.63], [200, 1.24], [200, 1.24], [203, 1.72], [203, 1.72]]}]}, "measured": ["Measured: volume 18.67 Å³/atom (diffraction)."], "ground_state": {"method": "r²SCAN+rVV10", "program": "dft", "energy_above_hull_meV_per_atom": 0, "magnetic_order": "none"}, "notes_on_the_results": {"notes": ["As a check, a set that samples the zone more coarsely (the 8 distinct wavevectors of a superlattice 9.5 Å across, in supercells of up to 24 atoms) gives a mean coefficient of 12.2 × 10⁻⁶/K and a mean Grüneisen parameter of 1.05, both at 300 K. Along an axis the two sets' coefficients differ by up to 2.0 × 10⁻⁶/K.", "By 1000 K its length along an axis has changed by over 1.7%, beyond which this first-order theory isn't trusted. At face value, and if the crystal stays solid, its mean coefficients in 10⁻⁶/K are 12.0 at 1000 K, 12.4 at 1300 K and an average of 11.5 from 300 to 1000 K, none of which is counted as a result.", "In the coarser set of wavevectors, the Grüneisen parameters of the groups of modes differ by up to 0.33, and their mean frequencies by up to 1%.", "Modes with a negative Grüneisen parameter cancel under 1% of what the rest adds to the mean coefficient. In the coarser set that share is 0%.", "The bulk modulus changes far more steeply with the volume than a crystal's usually does. So only the static one is counted as a result, and the coefficients, which are divided by that at 0 K, are less sure.", "In DFT the crystal has no imaginary mode at the wavevectors that were calculated for these numbers, at the volume that it has at rest. The electrons are smeared by 0.25 eV, which can hide an instability that comes from states near the Fermi level. The crystal is stable throughout the zone in the learned potentials PET-OMAD, PET-MAD and PET-OMat, on structures that the potentials relaxed and DFT didn't.", "A separate calculation of its harmonic spectrum, by frozen waves, found no imaginary mode at its own wavevectors.", "The remaining notes are on the crystal's structure and ground state.", "Learned potentials relaxed some other structures of this formula and put them higher, and DFT didn't calculate them, so one may still be lower."]}, "run_times": {"this_property": ["The learned potential PET-OMAD, relaxation, and quasi-harmonic phonons in supercells (6-atom unit cell): 92 s on 4 vCPUs (AMD EPYC).", "The learned potential PET-MAD, relaxation, and quasi-harmonic phonons in supercells (6-atom unit cell): 2.6 min on 4 vCPUs (AMD EPYC).", "The learned potential PET-OMat, relaxation, and quasi-harmonic phonons in supercells (6-atom unit cell): 86 s on 4 vCPUs (AMD EPYC).", "r²SCAN+rVV10 single point, 40 runs (6 atoms): from 15 s (768 k-points) to 31 s (240 k-points) on 4 vCPUs (AMD EPYC), summing to 15 min.", "r²SCAN+rVV10 single point, 156 runs: from 8 s (12 atoms, 144 k-points) to 53 s (24 atoms, 84 k-points) on 16 vCPUs (AMD EPYC), summing to 66 min.", "Together these used 19 vCPU-hours."]}}